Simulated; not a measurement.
{"formula": "Y2Ti2O7", "space_group": "Fd-3m", "property": "the band gap in the modified Becke–Johnson potential, a semilocal stand-in for a hybrid", "method": {"name": "the mBJ potential, starting from the crystal as relaxed in r²SCAN", "program": "VASP 6.6.1", "run_in": "mBJ", "in_general": "Tran and Blaha's potential (2009) is made for gaps. It is self-consistent on the ground state's structure and magnetic order, without spin–orbit coupling. In our tests against measured gaps, it erred by 0.2 eV without bias for 29 common s–p semiconductors, where r²SCAN was 0.55 too low. mBJ averaged 0.7 too low for wide-gap insulators, 0.4 for empty d shells and 1.3 for copper(I). Open d shells can be far off. VASP gives the potential and its levels, and our own scripts find the band edges.", "caveats": ["The authors of mBJ fitted its two parameters to the measured band gaps of 23 solids, and this crystal may have been among them."]}, "structure": {"origin_choice": 2, "cell": {"a": 10.095}, "sites": [["Y", "16c", 0, 0, 0], ["Ti", "16d", 0.5, 0.5, 0.5], ["O", "8a", 0.125, 0.125, 0.125], ["O", "48f", 0.4204, 0.125, 0.125]], "relaxed_in": "r²SCAN", "starting_structure": "a measured one from the Crystallography Open Database"}, "values": {"band_gap_in_mBJ_in_eV": 3.62, "excess_of_the_least_direct_gap_over_the_band_gap_in_mBJ_in_eV": 0.02}, "notes_on_the_results": {"notes": ["Band gap in mBJ, by VASP, on the structure that r²SCAN gave: 3.62 eV, indirect, from X to Γ. The least direct gap is 3.64 eV, at Γ.", "The potential's strength c, which follows from the cell's mean of |∇ρ|/ρ, is 1.42. Becke and Johnson's own potential has c = 1.", "Band gap in r²SCAN itself, by our DFT code in the ground state: 3.28 eV, indirect, from X to Γ."]}, "run_times": {"this_calculation": ["VASP, mBJ ground state and band-edge search (22 atoms, 4×4×4 k-mesh): 4.3 min on 16 vCPUs (Intel Xeon)."]}}